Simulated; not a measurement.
{"formula": "CaHf(AsO4)2", "space_group": "C2/m", "property": "lattice thermal conductivity", "of": {"temperature_K": 300}, "method": {"name": "harmonic phonons by finite displacements in r²SCAN", "program": "Our DFT code for the forces and phonopy 4.13 for the interpolation, with our own scripts for the force constants and sums", "known_error": "In our tests of r²SCAN, 11 of 136 crystals with a measured structure had an imaginary mode, and in 7 crystals whose lowest mode was at 20i to 73i cm⁻¹, VASP's lay within 9 cm⁻¹ of it."}, "notes": ["Wavevectors q are in the reciprocal axes of the conventional cell.", "The values leave out spin–orbit coupling.", "The remaining notes are on the crystal's structure and ground state.", "The gap in r²SCAN is typically 20 to 30% too narrow, by our tests."], "values": {"conductivity_W_per_m_K": null}, "structure": {"cell": {"a": 8.372, "b": 5.594, "c": 7.188, "beta": 89.81}, "sites": [["Ca", "2a", 0, 0, 0], ["Hf", "2c", 0, 0, 0.5], ["As", "4i", 0.3594, 0, 0.2626], ["O", "4i", 0.2386, 0, 0.4499], ["O", "4i", 0.2726, 0, 0.058], ["O", "8j", 0.0242, 0.2499, 0.7165]], "relaxed_in": "r²SCAN", "starting_structure": "a calculated one, made by putting other elements into a structure from the Materials Project or the Crystallography Open Database and relaxing it with the learned potential PET-OMat"}, "ground_state": {"method": "r²SCAN", "program": "our DFT code", "energy_above_hull_meV_per_atom": 30, "magnetic_order": "none"}, "notes_on_the_results": {"notes": ["No conductivity was calculated, since the Boltzmann equation needs every phonon to be real.", "There are imaginary modes at 1 of the 7 wavevectors that were calculated. The lowest calculated mode is 20i cm⁻¹ at q = (1/2, 0, 3/8). It has 42% of its kinetic energy on O, 35% on Ca, 13% on As and 11% on Hf, and moves the atoms mostly along b. Ca moves furthest. So the crystal would probably distort at 0 K, unless zero-point motion prevents it. Heat can make such a structure stable, which harmonic phonons can't show."]}, "run_times": {"this_property": ["Our DFT code, r²SCAN single point, 102 runs: from 10 s (12 atoms, 64 k-points) to 41 s (24 atoms, 32 k-points) on 4 vCPUs (AMD EPYC), summing to 44 min.", "Our DFT code, r²SCAN single point, 11 runs (96 atoms, 10 k-points): 30 to 48 s each on 16 vCPUs (AMD EPYC), summing to 7.5 min.", "Our DFT code, r²SCAN DFPT permittivity and Born charges with their ground state (12 atoms, 48 k-points, further k-points of its own for the field's response): 12 s on 16 vCPUs (AMD EPYC).", "phonopy, phonon spectrum and thermal properties from given force constants (12 atoms): 5 s on 4 vCPUs (AMD EPYC).", "phonopy, phonon density of states from given force constants (12 atoms): 2 s on 4 vCPUs (AMD EPYC).", "Together these used 5.0 vCPU-hours."]}}